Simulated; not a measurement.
{"formula": "Pd12InSn3", "space_group": "P4/mmm", "property": "plasma frequency and Fermi velocity", "method": {"name": "r²SCAN", "program": "The DFT code and BoltzTraP2 26.3.1", "known_error": "In our tests on 28 metals, its plasma frequencies missed the measured ones by 13% in the median and were mostly too high, most of all in the magnets Fe and FeSn, at 1.7 and 2.6 times the measured."}, "notes": ["BoltzTraP2 interpolated the bands from 540 irreducible k-points. The sums over the Fermi surface are at 300 K, without spin–orbit coupling. The plasma frequency is Drude's, unscreened. All electrons are taken to have one mean free path λ, which isn't calculated. Correlations that make electrons heavier are left out."], "values": {"plasma_frequency_eV": 3.18, "rms_fermi_velocity_1e5_m_per_s": 3.44, "resistivity_times_mean_free_path_1e-16_ohm_m2": 19.6, "lowest_plasma_frequency_eV": 2.74, "highest_plasma_frequency_eV": 3.38, "resistivity_times_mean_free_path_along_best_axis_1e-16_ohm_m2": 18.1, "resistivity_times_mean_free_path_along_worst_axis_1e-16_ohm_m2": 23.3}, "structure": {"cell": {"a": 4, "c": 16.01}, "sites": [["Pd", "1a", 0, 0, 0], ["Pd", "1b", 0, 0, 0.5], ["Pd", "2g", 0, 0, 0.2511], ["Pd", "4i", 0, 0.5, 0.126], ["Pd", "4i", 0, 0.5, 0.3752], ["In", "1c", 0.5, 0.5, 0], ["Sn", "1d", 0.5, 0.5, 0.5], ["Sn", "2h", 0.5, 0.5, 0.2487]], "relaxed_in": "r²SCAN", "starting_structure": "a calculated one from the Alexandria database"}, "ground_state": {"method": "r²SCAN", "program": "dft", "energy_above_hull_meV_per_atom": 10, "magnetic_order": "none"}, "notes_on_the_results": {"notes": ["The plasma frequency is 3.38 eV in the ab plane and 2.74 along c, with a root mean square of 3.18. On their own k-mesh, these sums have 0.53 states per eV and atom at the Fermi level.", "The resistivity times λ is 18.1 × 10⁻¹⁶ Ω m² in the ab plane and 23.3 along c, with a harmonic mean of 19.6."]}, "run_times": {"this_property": ["r²SCAN single point with band energies, 7 runs (16 atoms, 196 k-points): from 22 s (bands at 90 k-points) to 76 s (bands at 207 k-points) on 16 vCPUs, summing to 4.8 min.", "BoltzTraP2, band interpolation and Boltzmann transport, 4 runs (16 atoms, 11 bands): from 3 s (40 irreducible k-points) to 6 s (540 irreducible k-points) on 4 vCPUs (AMD EPYC), summing to 15 s.", "Together these used 78 vCPU-minutes."]}}